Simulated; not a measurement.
{"formula": "ErCu4Al8", "space_group": "I4/mmm", "property": "dilute substitutional solute", "of": {"solute": "Ru"}, "method": {"name": "r²SCAN supercell, relaxed in a fixed cell and corrected for its strain", "program": "our DFT code", "known_error": "In pure non-magnetic metals, plain r²SCAN missed 22 measured heats of solution by 0.13 eV on average and up to 0.5, 32 changes of volume by 0.6 Å³ and up to 3.8, with transition metals' the worst, and 18 bindings with a vacancy by 0.07 eV and up to 0.2, and all three heats at saturation were 0.3 to 0.7 eV too high; no compound was checked."}, "notes": ["One atom of Ru took the place of one of Cu or Al or Er in a supercell of 52 atoms that repeats every 10.1 Å, and the atoms were relaxed in the fixed cell. Each of four unlike sites was calculated.", "An element's sites are numbered in the order in which the structure lists them.", "The remaining notes are on the crystal's structure and ground state.", "Er is calculated as trivalent, with its 4f electrons held in the core, so their moment and levels are left out. Its PAW file is pslibrary's, regenerated with an added f projector that was set by agreement with VASP."], "values": {"replaces": "Cu", "heat_of_solution_from_its_element_eV": -2.47, "chemical_potential_of_the_replaced_atom_for_that_heat_from_its_element_eV": -0.63, "heat_of_solution_at_saturation_eV": 0.09, "change_of_volume_Å3_per_solute_atom": 2.1}, "structure": {"cell": {"a": 8.725, "c": 5.078}, "sites": [["Er", "2a", 0, 0, 0], ["Cu", "8f", 0.25, 0.25, 0.25], ["Al", "8i", 0.348, 0, 0], ["Al", "8j", 0.2815, 0.5, 0]], "relaxed_in": "r²SCAN", "starting_structure": "a calculated one from the Materials Project"}, "ground_state": {"method": "r²SCAN", "program": "our DFT code", "energy_above_hull_meV_per_atom": 0, "magnetic_order_without_4f_moments": "none"}, "notes_on_the_results": {"notes": ["Its heat of solution on Cu is −2.47 eV, counted from hcp Ru (space group P6_3/mmc), so dissolving it gives off heat. That is for the growth of the host that favours the solute most, with a chemical potential, counted from the element at 0 K, of −0.63 eV for Cu, in equilibrium with elemental Al and solid ErAl₃ from the Materials Project. The heat would be −1.47 eV on Al2, −1.42 eV on Al1 and 0.77 eV on Er, in the growth that favours each. So those differences needn't be site preferences. The Ru prefers the site of Cu to that of Al2 by 1.06 eV where the host is grown poorest in Cu or Er, and the site of Cu to that of Al2 by 0.93 eV where it is poorest in Al. At saturation the heat on Cu is 0.09 eV, with chemical potentials, counted from the elements at 0 K, of −2.48 eV for Ru and −0.54 eV for Cu, in equilibrium with solid ErCu₅Al₇ (structure by analogy) and solid ErRu₂Al₁₀ from the Materials Project. That heat depends on how stable solid ErCu₅Al₇ really is, for which only a predicted structure was used. The higher the heat at saturation, the less dissolves.", "With the Ru on Cu, relaxing moves the nearest atoms: 2 Cu by 0.09 Å outwards; 8 Al by 0.03 Å inwards on average. The Ru stays on the site, and as nearest neighbours has 8 Al at 2.53 to 2.61 Å and 2 Cu at 2.63 Å. By the cell's stress and the host's bulk modulus, each atom of Ru would swell the crystal by 2.1 Å³, or 14% of a mean atom's volume. The Ru has next to no moment.", "On Al2 the Ru would change the volume by −1.6 Å³, and has 6 Al at 2.55 to 2.60 Å and 4 Cu at 2.65 Å. On Al1 it would change the volume by −4.3 Å³, and has 9 Al at 2.45 to 2.97 Å, 4 Cu at 2.81 Å and 1 Er at 3.20 Å. On Er it would change the volume by −3.6 Å³, ends 0.97 Å off the site, and has 6 Al at 2.43 to 2.77 Å and 2 Cu at 2.68 Å.", "No site between the atoms was calculated. Each cell was relaxed again after the Ru had been pushed 0.3 Å off its place, so that no symmetry could hold it. That lowered the cell's energy by 0.89 eV for the lone Ru on Er, and the results above are for that form. A lower form may still have been missed. Zero-point motion and the entropy of vibrations are left out. The 4f electrons of Er are held in the core, so their moments are left out, and their number can't change."]}, "run_times": {"this_property": ["Choice of a supercell: 2 s on 16 vCPUs (AMD EPYC).", "Our DFT code, r²SCAN single point, 13 runs: from 9 s (13 atoms, 768 k-points) to 5.6 min (52 atoms, 192 k-points) on 16 vCPUs (Intel Xeon), summing to 20 min.", "Our DFT code, r²SCAN relaxation in a fixed cell, 15 runs (52 atoms, 3×3×3 k-mesh): from 14 s (5 steps) to 4.9 min (spin-polarised, 9 steps) on 16 vCPUs, summing to 19 min.", "Together these used 10 vCPU-hours.", "Its runs, timed or not, include those on the perfect crystal, but not any shared ones behind its elements' energies and its competing phases."]}}